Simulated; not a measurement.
{"material": "amorphous Bi₅₇Ta₂₂Nb₂₁ oxide", "family": "optical oxide films and glasses", "design": {"base": "Bi", "second": "Ta", "second_percent": 22, "third": "Nb", "third_percent": 21, "fourth": null, "fourth_percent": 0}, "nominal_atomic_percent": {"Bi": 19.45, "Nb": 7.17, "O": 65.87, "Ta": 7.51}, "method": "One cell of this glass, which learned potentials quenched from the melt and DFT then relaxed. One cell's values scatter about the glass's. Springs kept the hot anions from pairing. So fast a quench leaves more disorder than a real glass has, and the composition may really crystallise or unmix. VASP then calculated the cells in r²SCAN+rVV10 at one k-point, without spin. A cell counts as relaxed if no force is over 0.15 eV/Å. A learned potential proposes how the ions follow a strain or a field, and directions in which it slides are pinned. That can leave one cell's modulus a fifth too high. The moduli are Voigt's averages, an upper bound. Neighbours are counted within 1.32 times the cation's usual distance to its three nearest anions, and their means are over the cations. The mean bond length averages each kind of bond's median. The formation energy is from the elements' crystals and molecules, whose runs had their own cutoff and k-meshes, with no correction. The electrons' responses are plain r²SCAN's. ε∞ and the Born charges are from our DFT code, by perturbation theory on a 3×3×3 mesh, and the ions' part of κ from its r²SCAN+rVV10 forces at one k-point. For the charges and the ions' part, our DFT code first relaxed each cell's atoms and volume again, in r²SCAN+rVV10. ε∞, the other values and any relaxed structure shown are of the cells as VASP had relaxed them. The spectrum is VASP's, of independent electrons on a 2×2×2 mesh, with the empty bands raised by HSE06's shift. Tauc's line is fitted where α is 30,000 to 200,000 per cm, and no gap is given where it ends well below the cells' lowest transitions. The index is at 633 nm, from our DFT code's ε∞, with that spectrum's dispersion.", "check_against_measurements": {"summary": "Against measurements on dense films and bulk glasses of oxides and oxynitrides, this method's mean error, and its root-mean-square error in a change, were: density 1% low and 5% (45 cases); Young's modulus 18% low and 21% (29 cases); index 1% high and 3% (34 cases); dielectric constant κ 3% low and 37% (76 cases); Tauc gap 13% low and 23% (31 cases, and 1 with no value). Over amorphous materials of all sorts, they were 1% high and 2% for 50 bond lengths, and 1% high and 13% for 53 coordination numbers. No formation energy or thermal conductivity was compared. Those cases had ε∞, the Born charges and the forces from VASP, so the index and κ with our DFT code's haven't been compared with measurements.", "properties": {"density": {"bar": "met", "least_change_taken_as_resolved": "12%"}, "Young's modulus": {"bar": "missed, with an error in a change of 21% (23% among films), against a bar of 11% and 64% for predicting no change", "least_change_taken_as_resolved": "26%"}, "refractive index": {"bar": "missed, with an error in a change of 4.1% among films, against a bar of 3.5% and 19% for predicting no change", "least_change_taken_as_resolved": "7%"}, "dielectric constant κ": {"bar": "missed, with an error in a change of 37% (45% among films), against a bar of 15% and 90% for predicting no change", "least_change_taken_as_resolved": "57%"}, "Tauc gap": {"bar": "missed, with an error in a change of 23%, against a bar of 9% and 39% for predicting no change", "least_change_taken_as_resolved": "26%"}, "mean bond length": {"bar": "missed, with an error in a change of 2.7% among films, against a bar of 2% and 22% for predicting no change", "least_change_taken_as_resolved": "4%"}, "mean coordination number": {"bar": "missed, with an error in a change of 13% (15% among films), against a bar of 10% and 69% for predicting no change", "least_change_taken_as_resolved": "17%"}}}, "atoms_in_the_cell": {"Bi": 20, "Nb": 7, "O": 65, "Ta": 7}, "density_g_per_cm3": 7.705, "youngs_modulus_gpa": 68.725, "mean_coordination": 5.618, "mean_bond_length_angstrom": 2.184, "formation_energy_ev_per_atom": -2.147, "static_dielectric_constant": 28.294, "refractive_index": 2.305, "tauc_gap_ev": 3.751, "bulk_modulus_gpa": 49.638, "shear_modulus_gpa": 27.073, "electronic_dielectric_constant": 5.004, "hse06_gap_between_levels_at_gamma_ev": 3.808, "failures": [], "structure_from_the_learned_potential": {"cubic_cell_side_angstrom": 11.6, "positions_angstrom": {"Bi": [[7.099, 10.658, 8.467], [8.231, 10.845, 0.343], [5.594, 5.786, 2.103], [0.425, 7.375, 6.274], [8.804, 2.197, 9.07], [2.666, 7.589, 11.157], [0.116, 5.188, 9.736], [8.963, 6.734, 0.293], [3.511, 5.824, 7.727], [10.794, 1.006, 2.246], [5.897, 11.222, 4.61], [5.692, 4.021, 9.83], [3.161, 10.11, 8.502], [11.483, 9.229, 2.569], [0.479, 0.182, 5.438], [5.871, 7.672, 5.928], [8.435, 6.389, 7.893], [2.414, 3.628, 1.14], [8.301, 5.323, 4.401], [9.542, 9.518, 5.993]], "Nb": [[2.073, 6.668, 2.555], [4.391, 0.3, 10.849], [1.414, 11.226, 11.303], [2.723, 9.331, 4.789], [8.3, 3.217, 1.13], [5.935, 7.72, 9.802], [5.661, 2.539, 3.346]], "O": [[4.584, 9.537, 4.43], [3.341, 10.133, 10.636], [7.065, 8.001, 7.879], [7.034, 3.14, 8.549], [4.31, 3.864, 2.569], [1.874, 4.548, 3.09], [0.563, 6.527, 3.637], [1.012, 2.122, 4.904], [2.092, 4.571, 5.758], [7.944, 8.283, 1.377], [10.493, 2.324, 6.591], [1.599, 2.513, 7.517], [4.309, 2.166, 10.252], [2.276, 0.618, 9.465], [5.849, 0.108, 0.198], [0.561, 9.014, 4.901], [4.935, 0.862, 3.141], [4.963, 7.269, 11.309], [5.435, 5.915, 8.71], [4.472, 2.941, 4.874], [8.157, 0.905, 6.983], [6.482, 4.545, 3.664], [2.414, 8.492, 3.029], [2.827, 8.119, 6.144], [7.492, 6.61, 10.178], [1.86, 6.333, 9.589], [4.366, 8.277, 8.688], [0.728, 9.925, 9.895], [1.595, 3.477, 10.24], [10.555, 7.237, 9.374], [8.625, 3.48, 10.909], [2.928, 0.646, 0.467], [8.859, 1.392, 1.059], [9.957, 10.709, 1.871], [10.125, 6.177, 2.201], [7.385, 9.254, 5.323], [8.455, 3.752, 5.751], [4.888, 11.359, 8.912], [6.529, 2.792, 1.552], [0.04, 9.042, 7.505], [9.823, 0.832, 4.41], [9.745, 7.425, 6.356], [7.288, 6.127, 6.08], [11.061, 4.395, 4.738], [7.998, 0.409, 9.894], [9.699, 9.519, 10.853], [7.731, 5.243, 1.185], [4.545, 5.527, 5.837], [3.035, 5.707, 0.894], [1.06, 7.235, 1.052], [3.818, 6.266, 3.507], [0.573, 11.168, 3.404], [9.452, 8.64, 3.82], [9.247, 9.834, 8.215], [7.177, 1.842, 4.339], [3.927, 3.797, 8.444], [0.029, 4.77, 7.677], [7.021, 10.503, 2.963], [6.701, 9.413, 10.187], [0.064, 0.782, 0.071], [2.534, 11.009, 5.585], [6.585, 7.308, 3.639], [0.278, 4.114, 1.197], [9.571, 3.594, 2.568], [1.258, 9.984, 0.989]], "Ta": [[3.54, 4.548, 4.547], [0.397, 3.46, 6.167], [7.725, 8.774, 3.196], [11.198, 4.831, 2.819], [8.801, 1.914, 5.576], [2.587, 2.457, 9.08], [10.693, 9.108, 9.308]]}}, "structure_relaxed_by_dft": {"cubic_cell_side_angstrom": 11.543, "positions_angstrom": {"Bi": [[7.082, 10.592, 8.368], [8.127, 10.789, 0.353], [5.585, 5.776, 2.056], [0.403, 7.156, 6.151], [8.808, 2.165, 9.032], [2.664, 7.599, 11.126], [0.105, 5.167, 9.72], [8.947, 6.805, 0.258], [3.497, 5.85, 7.714], [10.708, 1.025, 2.193], [5.821, 11.156, 4.591], [5.721, 4.022, 9.806], [3.093, 10.054, 8.432], [11.414, 9.171, 2.548], [0.478, 0.213, 5.371], [5.806, 7.646, 5.886], [8.339, 6.245, 7.841], [2.408, 3.594, 1.114], [8.271, 5.341, 4.35], [9.586, 9.378, 5.989]], "Nb": [[2.079, 6.642, 2.539], [4.391, 0.261, 10.805], [1.396, 11.158, 11.217], [2.656, 9.252, 4.785], [8.239, 3.261, 1.135], [5.921, 7.691, 9.762], [5.614, 2.541, 3.342]], "O": [[4.535, 9.437, 4.41], [3.308, 10.063, 10.58], [7.056, 7.972, 7.846], [7.077, 3.208, 8.476], [4.245, 3.842, 2.602], [1.835, 4.552, 3.068], [0.567, 6.54, 3.647], [1.045, 2.17, 4.851], [2.075, 4.621, 5.752], [7.843, 8.293, 1.37], [10.466, 2.318, 6.593], [1.608, 2.573, 7.5], [4.336, 2.133, 10.221], [2.282, 0.608, 9.381], [5.818, 0.048, 0.271], [0.559, 8.974, 4.871], [4.848, 0.879, 3.133], [4.972, 7.317, 11.308], [5.458, 5.896, 8.667], [4.459, 2.939, 4.905], [8.138, 0.941, 7.011], [6.436, 4.515, 3.646], [2.4, 8.475, 2.964], [2.789, 8.011, 6.123], [7.446, 6.532, 10.15], [1.835, 6.352, 9.541], [4.305, 8.175, 8.675], [0.75, 9.885, 9.735], [1.668, 3.482, 10.226], [10.456, 7.129, 9.363], [8.599, 3.513, 10.867], [2.889, 0.633, 0.448], [8.769, 1.411, 1.061], [9.869, 10.649, 1.886], [10.104, 6.174, 2.16], [7.34, 9.238, 5.271], [8.463, 3.759, 5.729], [4.876, 11.264, 8.881], [6.453, 2.831, 1.528], [11.498, 8.841, 7.428], [9.809, 0.852, 4.404], [9.67, 7.248, 6.27], [7.189, 6.057, 6.042], [11.007, 4.439, 4.735], [7.917, 0.404, 9.844], [9.669, 9.343, 10.852], [7.719, 5.266, 1.211], [4.54, 5.545, 5.806], [3.083, 5.675, 0.887], [1.016, 7.093, 1.03], [3.812, 6.259, 3.483], [0.615, 11.132, 3.339], [9.423, 8.564, 3.792], [9.235, 9.823, 8.213], [7.138, 1.822, 4.341], [3.968, 3.783, 8.406], [0.007, 4.823, 7.624], [6.978, 10.502, 2.927], [6.714, 9.375, 10.134], [0.015, 0.745, 0.036], [2.539, 10.93, 5.604], [6.549, 7.272, 3.621], [0.248, 4.024, 1.181], [9.517, 3.595, 2.6], [1.228, 9.84, 0.884]], "Ta": [[3.533, 4.547, 4.537], [0.403, 3.465, 6.144], [7.681, 8.771, 3.207], [11.156, 4.821, 2.798], [8.747, 1.918, 5.555], [2.639, 2.462, 9.042], [10.638, 9.013, 9.269]]}}, "run_times": ["r²SCAN response to a field in our DFT code, 8 runs (99 to 100 atoms): 39 to 57 s each on one H100.", "r²SCAN+rVV10 relaxation in our DFT code, 4 runs (99 to 100 atoms): 74 to 101 s each on 8 vCPUs (AMD EPYC).", "r²SCAN+rVV10 force constants in our DFT code, along moves proposed by the learned potential PET-MAD-S 1.6, 4 runs (99 to 100 atoms): 205 to 329 s each on 8 vCPUs (AMD EPYC, Intel Xeon)."]}